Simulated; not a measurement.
{"formula": "K3Y(BO3)2", "space_group": "Pnnm", "property": "infrared spectrum", "method": {"name": "r²SCAN, from the harmonic vibrations at Γ and the Born charges", "program": "dft", "known_error": "In our tests of r²SCAN on 200 measured infrared and Raman lines of 41 crystals, half of the frequencies were within 1.6% and nine in ten within 7%, soft ones worst, but no intensity was compared with a measurement."}, "notes": ["By symmetry, the optical modes are 9Ag + 9B1g + 6B2g + 6B3g, seen in Raman spectra alone; 7B1u + 12B2u + 12B3u, seen in infrared spectra alone; and 8Au, seen in neither.", "Only a few kinds of bond are examined in naming a mode's motion, so it may also stretch others.", "The lines are at their harmonic, transverse frequencies. Stability away from Γ wasn't calculated. Intensities are areas, averaged over directions and for a mole of the formula as it's written. A relative one has the largest as 100, and is null where symmetry forbids the line. Brackets give the direction of the field that is absorbed. Only the main shares of the kinetic energy are given.", "The remaining notes are on the crystal's structure and ground state.", "The gap in r²SCAN is typically 20 to 30% too narrow, by our tests."], "caution": "Some of these results are doubtful; see the notes after them.", "values": {"infrared_active_lines": 31, "strongest_line_cm-1": 1203, "its_intensity_km_per_mol": 3152, "total_intensity_km_per_mol": 9511, "highest_polar_longitudinal_frequency_cm-1": 1338, "lines": [{"frequency_cm-1": 32, "symmetry": "B2u (∥ b)", "relative_intensity": 0, "raman_active": false, "kinetic_energy": "K 83%"}, {"frequency_cm-1": 67, "symmetry": "B2u (∥ b)", "relative_intensity": 0, "raman_active": false, "kinetic_energy": "O 41%, Y 35%, K 23%"}, {"frequency_cm-1": 69, "symmetry": "Ag", "relative_intensity": null, "raman_active": true, "kinetic_energy": "K 100%"}, {"frequency_cm-1": 71, "symmetry": "B3u (∥ a)", "relative_intensity": 3, "raman_active": false, "kinetic_energy": "K 79%"}, {"frequency_cm-1": 76, "symmetry": "B1g", "relative_intensity": null, "raman_active": true, "kinetic_energy": "K 98%"}, {"frequency_cm-1": 93, "symmetry": "Au", "relative_intensity": null, "raman_active": false, "kinetic_energy": "K 82%"}, {"frequency_cm-1": 98, "symmetry": "Ag", "relative_intensity": null, "raman_active": true, "kinetic_energy": "O 64%, K 24%", "motion": "shifts BO₃ groups"}, {"frequency_cm-1": 101, "symmetry": "B3u (∥ a)", "relative_intensity": 0, "raman_active": false, "kinetic_energy": "K 88%"}, {"frequency_cm-1": 108, "symmetry": "B3g", "relative_intensity": null, "raman_active": true, "kinetic_energy": "O 62%, K 32%"}, {"frequency_cm-1": 113, "symmetry": "B1u (∥ c)", "relative_intensity": 0, "raman_active": false, "kinetic_energy": "K 82%"}, {"frequency_cm-1": 125, "symmetry": "B2u (∥ b)", "relative_intensity": 0, "raman_active": false, "kinetic_energy": "K 90%"}, {"frequency_cm-1": 129, "symmetry": "Au", "relative_intensity": null, "raman_active": false, "kinetic_energy": "K 41%, Y 40%, O 20%"}, {"frequency_cm-1": 146, "symmetry": "Au", "relative_intensity": null, "raman_active": false, "kinetic_energy": "O 39%, K 28%, Y 25%"}, {"frequency_cm-1": 150, "symmetry": "B1g", "relative_intensity": null, "raman_active": true, "kinetic_energy": "O 99%", "motion": "turns BO₃ groups"}, {"frequency_cm-1": 151, "symmetry": "B2g", "relative_intensity": null, "raman_active": true, "kinetic_energy": "K 74%, O 26%"}, {"frequency_cm-1": 152, "symmetry": "B2g", "relative_intensity": null, "raman_active": true, "kinetic_energy": "O 79%, K 16%", "motion": "turns BO₃ groups"}, {"frequency_cm-1": 156, "symmetry": "B3u (∥ a)", "relative_intensity": 0, "raman_active": false, "kinetic_energy": "K 78%"}, {"frequency_cm-1": 170, "symmetry": "B3g", "relative_intensity": null, "raman_active": true, "kinetic_energy": "O 65%, K 34%", "motion": "turns BO₃ groups"}, {"frequency_cm-1": 179, "symmetry": "Ag", "relative_intensity": null, "raman_active": true, "kinetic_energy": "K 67%, O 28%"}, {"frequency_cm-1": 181, "symmetry": "B3u (∥ a)", "relative_intensity": 3, "raman_active": false, "kinetic_energy": "O 62%, K 20%"}, {"frequency_cm-1": 183, "symmetry": "B1u (∥ c)", "relative_intensity": 2, "raman_active": false, "kinetic_energy": "K 64%, O 19%, Y 15%"}, {"frequency_cm-1": 184, "symmetry": "B1g", "relative_intensity": null, "raman_active": true, "kinetic_energy": "K 99%"}, {"frequency_cm-1": 186, "symmetry": "B3g", "relative_intensity": null, "raman_active": true, "kinetic_energy": "O 73%, K 27%", "motion": "turns BO₃ groups"}, {"frequency_cm-1": 188, "symmetry": "B2u (∥ b)", "relative_intensity": 1, "raman_active": false, "kinetic_energy": "O 47%, K 45%"}, {"frequency_cm-1": 192, "symmetry": "Au", "relative_intensity": null, "raman_active": false, "kinetic_energy": "O 63%, K 37%", "motion": "turns BO₃ groups"}, {"frequency_cm-1": 192, "symmetry": "B2u (∥ b)", "relative_intensity": 0, "raman_active": false, "kinetic_energy": "K 64%, Y 19%, O 15%"}, {"frequency_cm-1": 202, "symmetry": "B3u (∥ a)", "relative_intensity": 5, "raman_active": false, "kinetic_energy": "K 55%, O 23%, Y 19%"}, {"frequency_cm-1": 202, "symmetry": "B1u (∥ c)", "relative_intensity": 0, "raman_active": false, "kinetic_energy": "O 84%", "motion": "turns BO₃ groups"}, {"frequency_cm-1": 203, "symmetry": "B2u (∥ b)", "relative_intensity": 1, "raman_active": false, "kinetic_energy": "O 44%, K 42%"}, {"frequency_cm-1": 214, "symmetry": "B1u (∥ c)", "relative_intensity": 0, "raman_active": false, "kinetic_energy": "O 94%", "motion": "turns BO₃ groups"}, {"frequency_cm-1": 226, "symmetry": "B3u (∥ a)", "relative_intensity": 2, "raman_active": false, "kinetic_energy": "O 45%, Y 30%, K 17%"}, {"frequency_cm-1": 228, "symmetry": "B3u (∥ a)", "relative_intensity": 4, "raman_active": false, "kinetic_energy": "Y 57%, O 23%, K 18%"}, {"frequency_cm-1": 233, "symmetry": "B2g", "relative_intensity": null, "raman_active": true, "kinetic_energy": "O 92%", "motion": "turns BO₃ groups"}, {"frequency_cm-1": 239, "symmetry": "Au", "relative_intensity": null, "raman_active": false, "kinetic_energy": "O 89%", "motion": "turns BO₃ groups"}, {"frequency_cm-1": 245, "symmetry": "B2g", "relative_intensity": null, "raman_active": true, "kinetic_energy": "O 88%"}, {"frequency_cm-1": 249, "symmetry": "B1g", "relative_intensity": null, "raman_active": true, "kinetic_energy": "O 80%, B 20%", "motion": "shifts BO₃ groups"}, {"frequency_cm-1": 258, "symmetry": "B1u (∥ c)", "relative_intensity": 27, "raman_active": false, "kinetic_energy": "O 53%, Y 39%", "motion": "stretches Y–O"}, {"frequency_cm-1": 261, "symmetry": "B3g", "relative_intensity": null, "raman_active": true, "kinetic_energy": "O 85%", "motion": "shifts BO₃ groups"}, {"frequency_cm-1": 262, "symmetry": "Au", "relative_intensity": null, "raman_active": false, "kinetic_energy": "O 60%, Y 24%"}, {"frequency_cm-1": 267, "symmetry": "Ag", "relative_intensity": null, "raman_active": true, "kinetic_energy": "O 87%"}, {"frequency_cm-1": 267, "symmetry": "B2u (∥ b)", "relative_intensity": 25, "raman_active": false, "kinetic_energy": "O 53%, Y 36%", "motion": "stretches Y–O"}, {"frequency_cm-1": 281, "symmetry": "B2u (∥ b)", "relative_intensity": 2, "raman_active": false, "kinetic_energy": "Y 60%, O 28%"}, {"frequency_cm-1": 284, "symmetry": "Ag", "relative_intensity": null, "raman_active": true, "kinetic_energy": "O 88%", "motion": "shifts BO₃ groups"}, {"frequency_cm-1": 298, "symmetry": "B3u (∥ a)", "relative_intensity": 6, "raman_active": false, "kinetic_energy": "O 55%, Y 29%", "motion": "shifts BO₃ groups"}, {"frequency_cm-1": 346, "symmetry": "B1g", "relative_intensity": null, "raman_active": true, "kinetic_energy": "O 81%, B 19%", "motion": "shifts BO₃ groups"}, {"frequency_cm-1": 587, "symmetry": "B2u (∥ b)", "relative_intensity": 0, "raman_active": false, "kinetic_energy": "O 88%", "motion": "bends BO₃ groups"}, {"frequency_cm-1": 590, "symmetry": "B2g", "relative_intensity": null, "raman_active": true, "kinetic_energy": "O 89%", "motion": "bends BO₃ groups"}, {"frequency_cm-1": 591, "symmetry": "B1u (∥ c)", "relative_intensity": 0, "raman_active": false, "kinetic_energy": "O 89%", "motion": "bends BO₃ groups"}, {"frequency_cm-1": 593, "symmetry": "Au", "relative_intensity": null, "raman_active": false, "kinetic_energy": "O 90%", "motion": "bends BO₃ groups"}, {"frequency_cm-1": 597, "symmetry": "B3g", "relative_intensity": null, "raman_active": true, "kinetic_energy": "O 90%", "motion": "bends BO₃ groups"}, {"frequency_cm-1": 598, "symmetry": "Ag", "relative_intensity": null, "raman_active": true, "kinetic_energy": "O 89%", "motion": "bends BO₃ groups"}, {"frequency_cm-1": 601, "symmetry": "B3u (∥ a)", "relative_intensity": 0, "raman_active": false, "kinetic_energy": "O 89%", "motion": "bends BO₃ groups"}, {"frequency_cm-1": 613, "symmetry": "B1g", "relative_intensity": null, "raman_active": true, "kinetic_energy": "O 86%", "motion": "bends BO₃ groups"}, {"frequency_cm-1": 756, "symmetry": "B3u (∥ a)", "relative_intensity": 5, "raman_active": false, "kinetic_energy": "B 82%, O 17%", "motion": "bends BO₃ groups"}, {"frequency_cm-1": 758, "symmetry": "Ag", "relative_intensity": null, "raman_active": true, "kinetic_energy": "B 82%, O 18%", "motion": "bends BO₃ groups"}, {"frequency_cm-1": 761, "symmetry": "B2u (∥ b)", "relative_intensity": 0, "raman_active": false, "kinetic_energy": "B 81%, O 19%", "motion": "bends BO₃ groups"}, {"frequency_cm-1": 766, "symmetry": "B1g", "relative_intensity": null, "raman_active": true, "kinetic_energy": "B 79%, O 20%", "motion": "bends BO₃ groups"}, {"frequency_cm-1": 953, "symmetry": "B2u (∥ b)", "relative_intensity": 0, "raman_active": false, "kinetic_energy": "O 99%", "motion": "stretches B–O symmetrically"}, {"frequency_cm-1": 955, "symmetry": "B3u (∥ a)", "relative_intensity": 0, "raman_active": false, "kinetic_energy": "O 99%", "motion": "stretches B–O symmetrically"}, {"frequency_cm-1": 956, "symmetry": "B1g", "relative_intensity": null, "raman_active": true, "kinetic_energy": "O 100%", "motion": "stretches B–O symmetrically"}, {"frequency_cm-1": 974, "symmetry": "Ag", "relative_intensity": null, "raman_active": true, "kinetic_energy": "O 100%", "motion": "stretches B–O symmetrically"}, {"frequency_cm-1": 1198, "symmetry": "B2g", "relative_intensity": null, "raman_active": true, "kinetic_energy": "B 74%, O 26%", "motion": "stretches B–O antisymmetrically"}, {"frequency_cm-1": 1203, "symmetry": "B1u (∥ c)", "relative_intensity": 100, "raman_active": false, "kinetic_energy": "B 76%, O 24%", "motion": "stretches B–O antisymmetrically"}, {"frequency_cm-1": 1203, "symmetry": "Ag", "relative_intensity": null, "raman_active": true, "kinetic_energy": "B 75%, O 25%", "motion": "stretches B–O antisymmetrically"}, {"frequency_cm-1": 1204, "symmetry": "B3g", "relative_intensity": null, "raman_active": true, "kinetic_energy": "B 75%, O 25%", "motion": "stretches B–O antisymmetrically"}, {"frequency_cm-1": 1205, "symmetry": "Au", "relative_intensity": null, "raman_active": false, "kinetic_energy": "B 76%, O 24%", "motion": "stretches B–O antisymmetrically"}, {"frequency_cm-1": 1208, "symmetry": "B2u (∥ b)", "relative_intensity": 93, "raman_active": false, "kinetic_energy": "B 75%, O 24%", "motion": "stretches B–O antisymmetrically"}, {"frequency_cm-1": 1215, "symmetry": "B3u (∥ a)", "relative_intensity": 20, "raman_active": false, "kinetic_energy": "B 74%, O 26%", "motion": "stretches B–O antisymmetrically"}, {"frequency_cm-1": 1339, "symmetry": "B1g", "relative_intensity": null, "raman_active": true, "kinetic_energy": "B 68%, O 32%", "motion": "stretches B–O antisymmetrically"}]}, "structure": {"cell": {"a": 6.8, "b": 9.366, "c": 5.533}, "sites": [["K", "2a", 0, 0, 0], ["K", "4g", 0.2286, 0.3322, 0], ["Y", "2d", 0, 0.5, 0.5], ["B", "4g", 0.2366, 0.666, 0], ["O", "4g", 0.3071, 0.8046, 0], ["O", "8h", 0.2002, 0.5968, 0.2164]], "relaxed_in": "r²SCAN", "starting_structure": "a calculated one from the Materials Project"}, "ground_state": {"method": "r²SCAN", "program": "dft", "energy_above_hull_meV_per_atom": 0, "magnetic_order": "none"}, "notes_on_the_results": {"notes": ["The second strongest line, at 1208 cm⁻¹, is 93% as strong as the strongest, so a small error could make them change places.", "The Born charges, as means over directions and each element's atoms, are 1.15 for K, 4.01 for Y, 2.16 for B and −1.96 for O. A line's dipole needn't follow from the mean Born charges, since their principal values run from 0.29 to 3.17 for B and from −3.40 to −1.07 for O."]}, "run_times": {"this_property": ["r²SCAN DFPT Γ-point phonons, permittivity and Born charges with their ground state (24 atoms, 36 k-points, further k-points of its own for the field's response): 52 s on 16 vCPUs (AMD EPYC)."]}}